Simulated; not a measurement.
{"formula": "AgHg2AlTe4", "space_group": "I-42m", "property": "point defect", "of": {"defect": "N on Te's site"}, "method": {"name": "HSE06 supercell at one k-point, with the atoms held where r²SCAN+rVV10 left them after a search in PBEsol, and corrected for its size", "program": "VASP 6.6.1, with our DFT code for the band gap and the permittivities, and pydefect 0.10.1 for the correction", "known_error": "Only two deep acceptors' levels were checked, which were 0.06 and 0.13 eV deeper than measured."}, "notes": ["Charges from +1 to −1 were calculated, in a supercell of 48 atoms whose images lie 11.9 Å apart. There, at one mean-value k-point, away from Γ, VASP relaxed ten defect structures with PBEsol, and then, with r²SCAN+rVV10, the best at each charge that the defect held. A relaxation stops, often at its first step in the second functional, once it is predicted to gain under 4 meV more in the first or 8 meV in the second, and that gain is counted. One that runs out of steps may have up to 50 meV left. The size correction (after Kumagai and Oba) uses a static permittivity of 14.5 to 18.3 by axis.", "Only the nearest neighbours are listed, so longer bonds may be left out.", "A shallow level's depth isn't the hybrid's own, since the model takes its mass and permittivity from the study in r²SCAN.", "The remaining notes are on the crystal's structure and ground state.", "The ground state's two gaps alone don't show whether spin–orbit coupling has inverted the bands.", "r²SCAN+rVV10 puts Cu's and Ag's filled d levels too high, so such a compound's gap is typically 0.6 to 1.1 eV too narrow, and can close.", "With spin–orbit coupling a gap in r²SCAN+rVV10 is usually too narrow, unless the bands are inverted, so it needn't be nearer the real one than the gap without."], "caution": "Some of these results are doubtful; see the notes after them.", "values": {"host_band_gap_eV": 0.97, "stable_charges": [0, -1], "transition_levels": [{"charges": "0/-1", "above_valence_band_eV": 0.02, "below_conduction_band_eV": 0.95, "kind": "shallow acceptor"}]}, "structure": {"cell": {"a": 6.433, "c": 12.531}, "sites": [["Ag", "2a", 0, 0, 0], ["Hg", "4d", 0, 0.5, 0.25], ["Al", "2b", 0, 0, 0.5], ["Te", "8i", 0.2401, 0.2401, 0.3834]], "relaxed_in": "r²SCAN+rVV10", "starting_structure": "a calculated one from the Alexandria database"}, "ground_state": {"method": "r²SCAN+rVV10", "program": "our DFT code", "energy_above_hull_meV_per_atom": 2, "magnetic_order": "none"}, "notes_on_the_results": {"notes": ["VASP then ran HSE06 on four of the defect's structures and on the perfect cell, with the atoms held. Those are the states that were stable in r²SCAN or might become so, and the hybrid hasn't tested any other charge. The valence-band top is the perfect cell's highest level, moved by r²SCAN's step from its k-point to the true top, and the gap of 1.0 eV is HSE06's by our DFT code. These values leave out spin–orbit coupling, which narrows the ground state's gap by 0.21 eV.", "As the Fermi level rises through the gap, the defect's charge goes from 0 to −1. (0/−1) is shallow: no deeper state of its hole was found, and a hydrogen-like model with a calculated band mass of 0.48 free-electron masses binds it by roughly 0.023 eV. No positive state was found to be stable in the gap (though the crossing (+1/−1) lies only 0.03 eV inside the valence band).", "Counting from the valence-band top, the study from r²SCAN+rVV10's energies, in the same gap, has (0/−1) shallow, about 0.023 eV from the valence-band top by a hydrogen-like model.", "At a charge of −1, it has 1 Al at 1.83 Å, 2 Hg at 2.22 Å and 1 Ag at 2.27 Å, where Te had 1 Al at 2.63 Å, 1 Ag at 2.78 Å and 2 Hg at 2.82 Å, and lies 0.3 Å off the site, and one Ag atom has moved 0.7 Å towards the defect's site.", "At a charge of 0, HSE06 leaves a force of 0.7 eV/Å, net of any in the perfect cell, on an atom of a localised state that misses being stable by 0.21 eV, so that state might gain up to some tenths of an eV by relaxing.", "These further numbers aren't settled. Another state at a charge of 0 isn't counted, since some of the charge is in a band. If it is counted, then by HSE06's own states, at +1, 0 and −1, (0/−1) lies 0.01 eV inside the valence band. The energy of so spread a hole depends on the cell. At its one k-point, the perfect crystal's highest filled level lies 0.15 eV below the valence-band top, and the hole gains up to 0.08 eV by exchange with itself."]}, "run_times": {"this_property": ["Our DFT code, r²SCAN single point, 2 runs (8 atoms): 5 s (32 k-points) and 15 s (147 k-points) on 4 vCPUs (AMD EPYC).", "Our DFT code, r²SCAN single point with band energies, 3 runs (8 atoms): from 11 s (75 k-points, bands at 4 k-points) to 24 s (5×5×5 k-mesh, bands at 61 k-points) on 4 vCPUs (AMD EPYC), summing to 50 s.", "Our DFT code, HSE06 single point with band energies (8 atoms, 75 k-points, bands at 2 k-points): 68 s on 16 vCPUs (AMD EPYC).", "Our DFT code, HSE06 single point (8 atoms, 75 k-points): 53 s on 16 vCPUs (AMD EPYC).", "Our DFT code, r²SCAN DFPT Γ-point phonons, permittivity and Born charges with their ground state (8 atoms, 147 k-points, further k-points of its own for the field's response): 84 s on 16 vCPUs (AMD EPYC).", "pydefect, finite-size charge corrections, 11 runs: 2 to 3 s each on 4 vCPUs (AMD EPYC), summing to 26 s.", "Its runs, timed or not, include those on the perfect crystal, and the semilocal search for the defect's structures."]}}